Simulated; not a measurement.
{"formula": "Sc3Ru2RhSn3", "space_group": "P-62m", "property": "Mössbauer parameters", "of": {"nucleus": "99Ru"}, "method": {"name": "r²SCAN", "program": "dft", "known_error": "In our tests its isomer shifts missed 11 measured ones by 0.06 mm/s on average, of a range of 1.9."}, "notes": ["The parameters are for atoms at rest. Velocities are for the γ ray of 89.4 keV. The coupling is eQVzz, for the excited level's tabulated quadrupole moment Q of +231 mb (Stone, IAEA, INDC(NDS)-0833, 2021).", "The isomer shift is against Ru metal, from the density at the nucleus by a straight line that is fitted to the measured shifts of 11 sites. Four of those are complex ions, which we calculated in salts of our own choice. We haven't compared this nucleus's calculated couplings with measured ones.", "Spin–orbit coupling is left out, which can move the gradients at and beside Sn. In our tests it moved some heavy elements' by next to nothing, and Bi's in Bi₂Se₃ by over half."], "structure": {"cell": {"a": 7.547, "c": 3.397}, "sites": [["Sc", "3f", 0.3918, 0, 0], ["Ru", "2d", "1/3", "2/3", 0.5], ["Rh", "1a", 0, 0, 0], ["Sn", "3g", 0.7219, 0, 0.5]], "relaxed_in": "r²SCAN", "starting_structure": "a calculated one from the Alexandria database"}, "values": {"sites": {"Ru": {"isomer_shift_mm_per_s": -0.28, "quadrupole_coupling_mm_per_s": 0.76, "Vzz_1e21_V_per_m2": 9.76, "asymmetry": 0, "Vzz_axis": "along c"}}}, "ground_state": {"method": "r²SCAN", "program": "dft", "energy_above_hull_meV_per_atom": 74, "magnetic_order": "none"}, "notes_on_the_results": {"notes": ["By Löwdin's projections, Ru's d orbitals hold 7.61 electrons, and dxy + dx²−y² − (dxz + dyz)/2 − dz² is +0.02, with z along the axis of Vzz. These counts move charge from anions to cations, so they compare only between sites with like neighbours, and to about 0.03 electron. A positive imbalance makes Vzz more positive, but uneven p orbitals, which aren't counted, often outweigh it."]}, "run_times": {"this_property": ["r²SCAN single point with electric field gradients (9 atoms, 2,904 k-points): 20 s on 16 vCPUs (AMD EPYC).", "r²SCAN single point with electric field gradients (9 atoms, 1,539 k-points): 46 s on 4 vCPUs (AMD EPYC).", "r²SCAN single point (9 atoms, 735 k-points): 37 s on 4 vCPUs (AMD EPYC).", "Together these used 11 vCPU-minutes."]}}